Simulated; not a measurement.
{"formula": "ScAl3", "space_group": "Pm-3m", "property": "the elastic constants, and the bulk, shear and Young's moduli", "method": {"name": "small strains, starting from the crystal as relaxed in PBE+D3", "program": "our DFT code", "run_in": "PBE+D3", "as_run": ["Our DFT code strained the relaxed crystal, in PBE+D3."], "in_general": "The cell is strained slightly along each independent direction, its atoms are relaxed, and the elastic constants are read from the stresses, in the ground state's own method and magnetic order. The moduli are Hill's means for a dense polycrystal at 0 K. They say how a perfect crystal gives at first, and nothing of when it yields or breaks. Our DFT code, VASP or ABINIT gives the forces and stresses, and our own scripts fit the constants to them. Outside our DFT code they also relax the atoms, and they correct VASP's stress for its cutoff."}, "notes": ["Our DFT code strained the relaxed crystal, in PBE+D3."], "values": {"bulk_modulus_in_GPa": 95, "shear_modulus_in_GPa": 80, "Young's_modulus_in_GPa": 187}, "structure": {"cell": {"a": 4.049}, "sites": [["Sc", "1a", 0, 0, 0], ["Al", "3c", 0, 0.5, 0.5]], "relaxed_in": "PBE+D3", "starting_structure": "a calculated one from the Materials Project"}, "notes_on_the_results": {"notes": ["Elastic constants in GPa (atoms relaxed under strains of about 2%): C₁₁ = 197, C₁₂ = 43.3, C₄₄ = 81.8.", "A polycrystal, by Hill's mean: bulk modulus 94.5 GPa, shear modulus 79.8 GPa, Young's modulus 187 GPa, Poisson's ratio 0.17."]}, "run_times": {"this_calculation": ["Our DFT code, PBE+D3 relaxation in a fixed cell for the elastic constants, 2 runs (4 atoms, 18×18×18 k-mesh, 1 step): 2 to 3 s each on 16 vCPUs (AMD EPYC)."]}}